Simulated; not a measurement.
{"material": "Ag₃Sn on GaAs(110)", "family": "metallic compounds on III–V and II–VI semiconductors", "design": {"semiconductor": "GaAs", "face": "(110)", "contact": "Ag3Sn"}, "name": "Ag₃Sn on GaAs(110)", "semiconductor": "GaAs", "semiconductor_face": "(110)", "contact": "Ag3Sn", "contact_structure": "relaxed from COD 9011118", "contact_space_group": "Pmmn", "spin": "none, so any magnetic order is left out", "terminating_element": null, "segregated_element": null, "method": "Periodic cells of alternating semiconductor and contact, each with two interfaces and its own orientation of the contact, which takes the strain. The learned potential PET-MAD chose each cell's endings and arrangement. Our DFT code then relaxed all but the semiconductor's middle in r²SCAN (PAW, 480 eV). A barrier joins r²SCAN's Fermi level to the bulk's HSE06 band edges through the electrostatic potential in that middle, with spin–orbit coupling in the valence edge. It and the interface energy are means of the cell's two interfaces. The interface energy is against the bulk semiconductor and the strained contact, whose strain energy is the learned potential's, at the chemical potentials given, which are in the middle of any range that is left free, and against the pure element for any added atoms. That with no reservoir has each cell at the potentials that favour it least, of those that the two crystals allow. A relaxation has settled once its forces are under 0.12 eV/Å and the next step promises under 0.03 eV, or once they are under 0.35 eV/Å and two steps have gained under 0.03 eV.", "check_against_measurements": {"summary": "This method failed its comparison with measurements on such contacts. Against 47 published barriers of cleanly laid contacts on III–V crystals, nearly all pure metals and two on an antimony-covered face, it was 0.30 eV off (root mean square), and 0.19 eV too low on average. The difference between two contacts on one crystal was 0.22 eV off, which is worse than the 0.17 eV of predicting none, though the difference between two semiconductors under one metal did beat that. These compounds, the ordered alloys and interface energies are unchecked. So these values are this method's, and aren't known to be a real contact's.", "properties": {}}, "notes": ["arsenic's chemical potential is against its layers as r²SCAN relaxed them, which lie much further apart than in grey arsenic", "every interface is clean and at 0 K; the search lets the outer 3 to 4 Å of each crystal mix, which for a reactive metal can take up most or all of the contact, as that may be only 11 Å thick", "the search is short and can miss the lowest arrangement, and the barriers have no image lowering or band bending", "the k-mesh is shifted to leave out the zone's centre, so states at a band's very edge aren't sampled; a negative barrier means that the Fermi level lies in the band, and its size is rough", "VASP supplied the band edges' small steps from the k-mesh to the true extrema, and the spin–orbit shift"], "caution": "Some of these results are doubtful; see the notes after them.", "electron_barrier_eV": 0.8, "hole_barrier_eV": 0.42, "hse06_band_gap_eV": 1.23, "interface_energy_J_per_m2": 0.84, "interface_energy_with_no_reservoir_J_per_m2": 0.85, "values_are": "means over the cells", "cells_without_a_result": 0, "barrier_standard_error_eV": 0.08, "barrier_standard_error_is": "from the 0.14 eV by which such a contact's cells usually scatter", "chemical_potentials_against_the_elements_eV": {"Ga": -0.45, "As": -0.45, "Ag": -0.01, "Sn": -0.03}, "cells": [{"contact_face": "(100)", "contact_strains_percent": [2.6, -5.9], "area_angstrom2": 91.0, "formula": "Ag62As56Ga56Sn22", "electron_barrier_eV": 0.76, "hole_barrier_eV": 0.47, "interface_energy_J_per_m2": 0.85, "k_mesh": [6, 2, 1], "largest_force_eV_per_angstrom": 0.067, "relaxation_settled": true, "thickest_mixed_layer_angstrom": 0.0, "contact_atoms": 84, "contact_atoms_over_3.6_angstrom_from_the_semiconductors": 60, "structure_from_the_learned_potential": {"lattice_angstrom": [[0.0, 5.671, 0.0], [-16.039, 0.0, 0.0], [-0.86, 2.164, 45.711]], "species": ["Sn", "Sn", "Ag", "Ag", "Sn", "Ag", "Ag", "Ag", "Ag", "Ag", "Ag", "Ag", "Ag", "Ag", "Ag", "Ag", "Ag", "Ag", "Ag", "Ag", "Sn", "Sn", "Sn", "Sn", "As", "As", "As", "As", "Ga", "Ga", "Ga", "Ga", "Ga", "Ga", "Ga", "Ga", "As", "As", "As", "As", "As", "As", "As", "As", "Ga", "Ga", "Ga", "Ga", "Ga", "Ga", "Ga", "Ga", "As", "As", "As", "As", "Ga", "As", "Ga", "As", "Ga", "As", "Ga", "As", "Ga", "As", "Ga", "As", "Ga", "As", "Ga", "As", "Ga", "As", "Ga", "As", "Ga", "As", "Ga", "As", "Ga", "As", "Ga", "As", "Ga", "As", "Ga", "As", "Ga", "As", "Ga", "As", "Ga", "As", "Ga", "As", "Ga", "As", "Ga", "As", "Ga", "As", "Ga", "As", "Ga", "As", "Ga", "As", "Ga", "As", "Ga", "As", "As", "As", "As", "As", "Ga", "Ga", "Ga", "Ga", "Ga", "Ga", "Ga", "Ga", "As", "As", "As", "As", "Ga", "Ga", "Ga", "As", "As", "As", "Ga", "As", "Ag", "Sn", "Sn", "Ag", "Sn", "Ag", "Ag", "Ag", "Ag", "Ag", "Ag", "Ag", "Ag", "Ag", "Ag", "Ag", "Ag", "Ag", "Ag", "Ag", "Ag", "Sn", "Sn", "Sn", "Ag", "Ag", "Ag", "Ag", "Ag", "Ag", "Ag", "Ag", "Ag", "Sn", "Sn", "Sn", "Ag", "Ag", "Ag", "Ag", "Ag", "Ag", "Ag", "Ag", "Ag", "Sn", "Sn", "Sn", "Ag", "Ag", "Ag", "Ag", "Ag", "Ag", "Ag", "Ag", "Ag", "Sn", "Sn", "Sn"], "cartesian_positions_angstrom": [[-1.123, 2.0, -19.146], [-6.375, 1.72, -19.124], [-9.014, 5.972, -19.046], [-3.7, 0.343, -19.025], [-11.735, 1.762, -18.96], [-11.678, 4.571, -19.0], [-9.101, 3.167, -18.993], [-6.368, 4.522, -18.986], [-3.779, 3.207, -18.945], [-14.494, 3.254, -18.863], [-14.366, 0.389, -18.878], [-0.976, 4.844, -18.697], [-8.072, 1.698, -16.702], [-0.002, 1.168, -16.674], [-10.607, 5.938, -16.663], [-5.485, 5.928, -16.694], [-2.867, 1.729, -16.635], [-13.297, 1.87, -16.548], [-5.532, 3.062, -16.355], [-10.604, 3.085, -16.314], [-3.049, 4.523, -16.415], [-8.068, 4.494, -16.435], [-13.113, 4.655, -16.403], [-0.036, 3.934, -16.071], [-5.971, 1.509, -14.164], [-10.062, 1.523, -14.14], [-1.953, 1.475, -14.115], [-14.054, 1.474, -14.043], [-8.02, 5.78, -14.012], [-3.956, 5.737, -13.965], [-16.025, 5.683, -13.89], [-12.058, 5.751, -13.91], [-6.002, 2.837, -12.072], [-1.996, 2.825, -12.054], [-10.023, 2.838, -12.045], [-14.038, 2.837, -12.012], [-8.014, 4.254, -12.079], [-4.001, 4.232, -12.046], [-12.024, 4.228, -12.016], [-0.0, 4.233, -11.95], [-6.016, 1.414, -10.058], [-10.01, 1.411, -10.043], [-2.011, 1.415, -10.034], [-14.027, 1.413, -10.014], [-4.01, 5.664, -10.032], [-8.012, 5.654, -10.04], [-12.021, 5.671, -10.015], [-0.002, 5.681, -9.974], [-6.015, 2.827, -8.034], [-10.016, 2.831, -8.028], [-2.014, 2.834, -8.024], [-14.027, 2.838, -8.016], [-4.015, 4.253, -8.024], [-8.015, 4.251, -8.027], [-12.02, 4.25, -8.018], [-0.001, 4.243, -8.001], [-12.029, 0.0, -6.015], [-14.034, 1.418, -6.015], [-8.019, 0.0, -6.015], [-10.024, 1.418, -6.015], [-4.01, 0.0, -6.015], [-6.015, 1.418, -6.015], [0.0, 0.0, -6.015], [-2.005, 1.418, -6.015], [-10.024, 2.835, -4.01], [-12.029, 4.253, -4.01], [-6.015, 2.835, -4.01], [-8.019, 4.253, -4.01], [-2.005, 2.835, -4.01], [-4.01, 4.253, -4.01], [-14.034, 2.835, -4.01], [0.0, 4.253, -4.01], [-8.019, 0.0, -2.005], [-10.024, 1.418, -2.005], [-4.01, 0.0, -2.005], [-6.015, 1.418, -2.005], [0.0, 0.0, -2.005], [-2.005, 1.418, -2.005], [-12.029, 0.0, -2.005], [-14.034, 1.418, -2.005], [-6.015, 2.835, 0.0], [-8.019, 4.253, 0.0], [-2.005, 2.835, 0.0], [-4.01, 4.253, 0.0], [-14.034, 2.835, 0.0], [0.0, 4.253, 0.0], [-10.024, 2.835, 0.0], [-12.029, 4.253, 0.0], [-4.01, 0.0, 2.005], [-6.015, 1.418, 2.005], [0.0, 0.0, 2.005], [-2.005, 1.418, 2.005], [-12.029, 0.0, 2.005], [-14.034, 1.418, 2.005], [-8.019, 0.0, 2.005], [-10.024, 1.418, 2.005], [-2.005, 2.835, 4.01], [-4.01, 4.253, 4.01], [-14.034, 2.835, 4.01], [0.0, 4.253, 4.01], [-10.024, 2.835, 4.01], [-12.029, 4.253, 4.01], [-6.015, 2.835, 4.01], [-8.019, 4.253, 4.01], [0.0, 0.0, 6.015], [-2.005, 1.418, 6.015], [-12.029, 0.0, 6.015], [-14.034, 1.418, 6.015], [-8.019, 0.0, 6.015], [-10.024, 1.418, 6.015], [-4.01, 0.0, 6.015], [-6.015, 1.418, 6.015], [-4.01, 4.246, 8.009], [-8.025, 4.261, 8.031], [-16.032, 4.252, 8.036], [-12.038, 4.247, 8.034], [-6.024, 2.849, 7.997], [-10.033, 2.842, 8.013], [-1.994, 2.843, 8.017], [-14.036, 2.817, 8.032], [-3.994, 5.706, 9.968], [-8.028, 5.708, 10.021], [-0.032, 5.649, 10.058], [-12.018, 5.634, 10.063], [-10.035, 1.409, 10.015], [-6.009, 1.433, 9.999], [-14.04, 1.367, 10.044], [-2.009, 1.426, 10.032], [-6.007, 3.009, 11.86], [-14.06, 2.848, 11.978], [-9.942, 2.866, 11.967], [-3.994, 4.424, 12.066], [-8.002, 4.396, 12.085], [-0.052, 4.26, 12.109], [-2.09, 2.81, 12.048], [-12.003, 4.244, 12.137], [-3.352, 0.731, 13.994], [-9.116, 1.331, 14.248], [-14.232, 1.268, 14.29], [-11.675, 5.572, 14.409], [-6.039, 1.841, 14.327], [-6.071, 4.736, 14.439], [-0.749, 5.3, 14.437], [-0.865, 2.405, 14.405], [-11.603, 2.747, 14.585], [-3.425, 3.549, 14.588], [-8.998, 4.244, 14.618], [-14.236, 4.127, 14.634], [-1.937, 1.135, 16.726], [-4.523, 5.302, 16.78], [-12.574, 1.231, 16.87], [-7.226, 0.958, 16.818], [-15.283, 2.613, 16.845], [-10.002, 5.503, 16.918], [-9.88, 2.63, 16.896], [-4.626, 2.431, 16.884], [-15.301, 5.497, 16.961], [-7.235, 3.806, 16.93], [-1.856, 3.999, 16.899], [-12.602, 4.063, 17.034], [-9.073, 3.978, 19.375], [-14.443, 3.992, 19.378], [-3.701, 3.91, 19.31], [-11.637, 2.578, 19.36], [-0.966, 2.549, 19.308], [-6.279, 2.492, 19.348], [-11.629, 5.422, 19.414], [-0.97, 5.391, 19.36], [-6.274, 5.322, 19.31], [-8.935, 1.139, 19.341], [-14.306, 1.171, 19.371], [-3.607, 1.074, 19.299], [-9.956, 2.524, 21.805], [-15.303, 2.571, 21.835], [-4.567, 2.513, 21.781], [-9.946, 5.371, 21.819], [-15.28, 5.413, 21.825], [-4.582, 5.364, 21.77], [-12.54, 1.131, 21.828], [-1.826, 1.154, 21.804], [-7.159, 1.094, 21.778], [-12.634, 3.962, 21.837], [-1.916, 3.979, 21.808], [-7.267, 3.932, 21.791], [-9.08, 3.928, 24.241], [-14.416, 3.995, 24.333], [-3.742, 3.947, 24.212], [-11.65, 2.529, 24.275], [-0.957, 2.6, 24.33], [-6.274, 2.497, 24.217], [-11.656, 5.362, 24.267], [-0.903, 5.448, 24.249], [-6.267, 5.347, 24.22], [-8.942, 1.088, 24.237], [-14.324, 1.164, 24.313], [-3.557, 1.109, 24.298]]}, "structure_relaxed_in_r2scan": {"lattice_angstrom": [[0.0, 5.671, 0.0], [-16.039, 0.0, 0.0], [-0.833, 2.195, 45.835]], "species": ["Sn", "Sn", "Ag", "Ag", "Sn", "Ag", "Ag", "Ag", "Ag", "Ag", "Ag", "Ag", "Ag", "Ag", "Ag", "Ag", "Ag", "Ag", "Ag", "Ag", "Sn", "Sn", "Sn", "Sn", "As", "As", "As", "As", "Ga", "Ga", "Ga", "Ga", "Ga", "Ga", "Ga", "Ga", "As", "As", "As", "As", "As", "As", "As", "As", "Ga", "Ga", "Ga", "Ga", "Ga", "Ga", "Ga", "Ga", "As", "As", "As", "As", "Ga", "As", "Ga", "As", "Ga", "As", "Ga", "As", "Ga", "As", "Ga", "As", "Ga", "As", "Ga", "As", "Ga", "As", "Ga", "As", "Ga", "As", "Ga", "As", "Ga", "As", "Ga", "As", "Ga", "As", "Ga", "As", "Ga", "As", "Ga", "As", "Ga", "As", "Ga", "As", "Ga", "As", "Ga", "As", "Ga", "As", "Ga", "As", "Ga", "As", "Ga", "As", "Ga", "As", "Ga", "As", "As", "As", "As", "As", "Ga", "Ga", "Ga", "Ga", "Ga", "Ga", "Ga", "Ga", "As", "As", "As", "As", "Ga", "Ga", "Ga", "As", "As", "As", "Ga", "As", "Ag", "Sn", "Sn", "Ag", "Sn", "Ag", "Ag", "Ag", "Ag", "Ag", "Ag", "Ag", "Ag", "Ag", "Ag", "Ag", "Ag", "Ag", "Ag", "Ag", "Ag", "Sn", "Sn", "Sn", "Ag", "Ag", "Ag", "Ag", "Ag", "Ag", "Ag", "Ag", "Ag", "Sn", "Sn", "Sn", "Ag", "Ag", "Ag", "Ag", "Ag", "Ag", "Ag", "Ag", "Ag", "Sn", "Sn", "Sn", "Ag", "Ag", "Ag", "Ag", "Ag", "Ag", "Ag", "Ag", "Ag", "Sn", "Sn", "Sn"], "cartesian_positions_angstrom": [[-1.135, 1.909, -19.23], [-6.366, 1.699, -19.219], [-9.044, 5.958, -19.115], [-3.72, 0.326, -19.052], [-11.76, 1.769, -18.971], [-11.717, 4.586, -19.054], [-9.146, 3.166, -19.039], [-6.375, 4.507, -18.982], [-3.781, 3.201, -18.967], [-14.53, 3.194, -18.896], [-14.383, 0.335, -18.908], [-0.975, 4.773, -18.76], [-8.075, 1.705, -16.819], [-0.025, 1.136, -16.715], [-10.596, 5.93, -16.705], [-5.5, 5.95, -16.719], [-2.895, 1.733, -16.663], [-13.294, 1.84, -16.574], [-5.564, 3.08, -16.321], [-10.584, 3.073, -16.313], [-3.088, 4.524, -16.41], [-8.083, 4.512, -16.388], [-13.057, 4.612, -16.325], [-0.044, 3.934, -16.044], [-5.952, 1.509, -14.136], [-10.062, 1.535, -14.105], [-1.939, 1.505, -14.108], [-14.043, 1.494, -14.03], [-8.013, 5.792, -13.989], [-3.941, 5.73, -13.969], [-16.011, 5.709, -13.903], [-12.041, 5.77, -13.864], [-5.995, 2.854, -12.063], [-1.985, 2.831, -12.037], [-10.015, 2.851, -12.027], [-14.03, 2.843, -11.991], [-8.006, 4.271, -12.047], [-3.987, 4.243, -12.022], [-12.018, 4.238, -11.975], [0.008, 4.252, -11.949], [-6.01, 1.423, -10.048], [-10.004, 1.42, -10.026], [-2.002, 1.42, -10.022], [-14.026, 1.417, -9.997], [-4.006, 5.676, -10.029], [-8.005, 5.664, -10.028], [-12.015, 5.687, -10.0], [0.003, 5.686, -9.977], [-6.01, 2.829, -8.03], [-10.012, 2.834, -8.021], [-2.009, 2.836, -8.02], [-14.026, 2.84, -8.009], [-4.011, 4.255, -8.02], [-8.01, 4.253, -8.017], [-12.018, 4.25, -8.009], [0.001, 4.245, -7.998], [-12.029, 0.0, -6.015], [-14.034, 1.418, -6.015], [-8.019, 0.0, -6.015], [-10.024, 1.418, -6.015], [-4.01, 0.0, -6.015], [-6.015, 1.418, -6.015], [0.0, 0.0, -6.015], [-2.005, 1.418, -6.015], [-10.024, 2.835, -4.01], [-12.029, 4.253, -4.01], [-6.015, 2.835, -4.01], [-8.019, 4.253, -4.01], [-2.005, 2.835, -4.01], [-4.01, 4.253, -4.01], [-14.034, 2.835, -4.01], [0.0, 4.253, -4.01], [-8.019, 0.0, -2.005], [-10.024, 1.418, -2.005], [-4.01, 0.0, -2.005], [-6.015, 1.418, -2.005], [0.0, 0.0, -2.005], [-2.005, 1.418, -2.005], [-12.029, 0.0, -2.005], [-14.034, 1.418, -2.005], [-6.015, 2.835, 0.0], [-8.019, 4.253, 0.0], [-2.005, 2.835, 0.0], [-4.01, 4.253, 0.0], [-14.034, 2.835, 0.0], [0.0, 4.253, 0.0], [-10.024, 2.835, 0.0], [-12.029, 4.253, 0.0], [-4.01, 0.0, 2.005], [-6.015, 1.418, 2.005], [0.0, 0.0, 2.005], [-2.005, 1.418, 2.005], [-12.029, 0.0, 2.005], [-14.034, 1.418, 2.005], [-8.019, 0.0, 2.005], [-10.024, 1.418, 2.005], [-2.005, 2.835, 4.01], [-4.01, 4.253, 4.01], [-14.034, 2.835, 4.01], [0.0, 4.253, 4.01], [-10.024, 2.835, 4.01], [-12.029, 4.253, 4.01], [-6.015, 2.835, 4.01], [-8.019, 4.253, 4.01], [0.0, 0.0, 6.015], [-2.005, 1.418, 6.015], [-12.029, 0.0, 6.015], [-14.034, 1.418, 6.015], [-8.019, 0.0, 6.015], [-10.024, 1.418, 6.015], [-4.01, 0.0, 6.015], [-6.015, 1.418, 6.015], [-4.009, 4.252, 8.006], [-8.019, 4.262, 8.021], [-16.028, 4.254, 8.018], [-12.034, 4.252, 8.023], [-6.018, 2.854, 7.995], [-10.029, 2.85, 8.008], [-1.993, 2.854, 8.009], [-14.031, 2.822, 8.026], [-3.984, 5.722, 9.965], [-8.015, 5.705, 10.015], [-0.028, 5.656, 10.039], [-12.016, 5.648, 10.05], [-10.023, 1.408, 9.988], [-6.002, 1.44, 9.988], [-14.037, 1.376, 10.017], [-1.997, 1.432, 9.994], [-5.988, 3.015, 11.858], [-14.058, 2.85, 11.974], [-9.925, 2.852, 11.955], [-3.952, 4.4, 12.026], [-7.995, 4.402, 12.08], [-0.064, 4.248, 12.046], [-2.073, 2.756, 12.055], [-11.985, 4.227, 12.086], [-3.32, 0.748, 13.9], [-9.086, 1.366, 14.257], [-14.222, 1.27, 14.249], [-11.665, 5.596, 14.323], [-6.036, 1.81, 14.294], [-6.064, 4.709, 14.426], [-0.75, 5.286, 14.384], [-0.875, 2.383, 14.403], [-11.588, 2.772, 14.597], [-3.423, 3.569, 14.601], [-9.016, 4.264, 14.652], [-14.244, 4.112, 14.673], [-1.983, 1.13, 16.721], [-4.521, 5.301, 16.763], [-12.589, 1.212, 16.802], [-7.243, 0.954, 16.864], [-15.3, 2.604, 16.858], [-10.04, 5.521, 16.899], [-9.914, 2.643, 16.931], [-4.668, 2.431, 16.866], [-15.316, 5.498, 16.96], [-7.249, 3.806, 16.964], [-1.808, 4.002, 16.864], [-12.619, 4.047, 17.094], [-9.099, 3.976, 19.431], [-14.472, 4.011, 19.422], [-3.687, 3.916, 19.307], [-11.639, 2.56, 19.37], [-0.949, 2.553, 19.329], [-6.268, 2.489, 19.376], [-11.605, 5.427, 19.424], [-1.0, 5.401, 19.359], [-6.254, 5.312, 19.322], [-8.921, 1.133, 19.362], [-14.326, 1.176, 19.369], [-3.648, 1.085, 19.312], [-9.966, 2.528, 21.843], [-15.293, 2.567, 21.871], [-4.565, 2.535, 21.822], [-9.958, 5.372, 21.875], [-15.302, 5.41, 21.857], [-4.592, 5.368, 21.781], [-12.524, 1.146, 21.839], [-1.804, 1.152, 21.794], [-7.126, 1.111, 21.793], [-12.656, 3.976, 21.863], [-1.916, 3.98, 21.854], [-7.289, 3.942, 21.861], [-9.086, 3.937, 24.324], [-14.408, 3.964, 24.385], [-3.752, 3.96, 24.276], [-11.648, 2.533, 24.324], [-0.924, 2.569, 24.346], [-6.248, 2.49, 24.272], [-11.651, 5.379, 24.317], [-0.884, 5.422, 24.31], [-6.242, 5.364, 24.282], [-8.94, 1.095, 24.262], [-14.327, 1.136, 24.355], [-3.533, 1.118, 24.304]]}}, {"contact_face": "(001)", "contact_strains_percent": [4.5, -5.9], "area_angstrom2": 113.7, "formula": "Ag72As70Ga70Sn24", "electron_barrier_eV": 0.86, "hole_barrier_eV": 0.37, "interface_energy_J_per_m2": 0.84, "k_mesh": [6, 2, 1], "largest_force_eV_per_angstrom": 0.059, "relaxation_settled": true, "thickest_mixed_layer_angstrom": 0.0, "contact_atoms": 96, "contact_atoms_over_3.6_angstrom_from_the_semiconductors": 66, "structure_from_the_learned_potential": {"lattice_angstrom": [[0.0, 5.671, 0.0], [-20.049, 0.0, 0.0], [8.546, 0.354, 44.505]], "species": ["Ag", "Ag", "Ag", "Ag", "Ag", "Ag", "Ag", "Ag", "Ag", "Ag", "Ag", "Ag", "Ag", "Ag", "Ag", "Ag", "Ag", "Ag", "Ag", "Sn", "Sn", "Sn", "Sn", "Ag", "As", "As", "As", "As", "Ga", "As", "Ga", "Ga", "Ga", "Ga", "Ga", "Ga", "Ga", "As", "As", "As", "As", "Ga", "Ga", "As", "As", "As", "As", "As", "As", "Ga", "Ga", "Ga", "Ga", "Ga", "Ga", "Ga", "Ga", "Ga", "Ga", "As", "As", "As", "As", "As", "Ga", "As", "Ga", "As", "Ga", "As", "Ga", "As", "Ga", "As", "Ga", "As", "Ga", "As", "Ga", "As", "Ga", "As", "Ga", "As", "Ga", "As", "Ga", "As", "Ga", "As", "Ga", "As", "Ga", "As", "Ga", "As", "Ga", "As", "Ga", "As", "Ga", "As", "Ga", "As", "Ga", "As", "Ga", "As", "Ga", "As", "Ga", "As", "Ga", "As", "Ga", "As", "Ga", "As", "Ga", "As", "Ga", "As", "Ga", "As", "Ga", "As", "Ga", "As", "Ga", "As", "Ga", "As", "Ga", "As", "As", "As", "As", "As", "As", "Ga", "Ga", "Ga", "Ga", "Ga", "Ga", "Ga", "Ga", "Ga", "Ga", "As", "As", "As", "As", "As", "As", "As", "Ga", "Ga", "As", "As", "Ga", "Ga", "As", "Ga", "Ag", "Ag", "Ag", "Ag", "Sn", "Sn", "Sn", "Sn", "Ag", "Ag", "Ag", "Ag", "Ag", "Ag", "Ag", "Ag", "Ag", "Ag", "Ag", "Ag", "Ag", "Ag", "Ag", "Ag", "Ag", "Ag", "Ag", "Ag", "Sn", "Sn", "Sn", "Sn", "Sn", "Sn", "Sn", "Sn", "Ag", "Ag", "Ag", "Ag", "Ag", "Ag", "Ag", "Ag", "Ag", "Ag", "Ag", "Ag", "Ag", "Ag", "Ag", "Ag", "Ag", "Ag", "Ag", "Ag", "Ag", "Ag", "Ag", "Ag", "Sn", "Sn", "Sn", "Sn", "Sn", "Sn", "Sn", "Sn", "Ag", "Ag", "Ag", "Ag"], "cartesian_positions_angstrom": [[-5.432, 3.184, -18.914], [-10.615, 3.182, -18.889], [-0.45, 3.091, -18.911], [-15.624, 3.091, -18.911], [-15.578, 5.926, -18.912], [-0.479, 5.928, -18.912], [-10.542, 5.99, -18.829], [-5.49, 5.991, -18.852], [-18.042, 5.79, -17.246], [-13.055, 5.881, -17.176], [-2.962, 5.9, -17.204], [-7.987, 5.671, -16.957], [-13.018, 3.062, -17.066], [-2.988, 3.08, -17.122], [-18.034, 2.94, -16.674], [-10.295, 1.807, -16.493], [-5.677, 1.806, -16.503], [-15.452, 1.671, -16.455], [-0.57, 1.673, -16.449], [-15.578, 4.458, -16.337], [-0.44, 4.457, -16.334], [-5.351, 4.552, -16.207], [-10.629, 4.554, -16.195], [-7.982, 3.335, -15.398], [-18.041, 1.456, -14.264], [-13.925, 1.486, -14.206], [-2.097, 1.488, -14.203], [-9.908, 1.514, -13.945], [-11.912, 5.734, -14.009], [-6.123, 1.517, -13.955], [-4.113, 5.741, -14.008], [-15.97, 5.746, -13.965], [-0.06, 5.746, -13.958], [-8.015, 5.646, -13.879], [-18.038, 2.794, -12.163], [-13.998, 2.822, -12.116], [-2.03, 2.822, -12.114], [-16.028, 4.214, -12.064], [0.0, 4.212, -12.06], [-12.016, 4.267, -12.034], [-4.014, 4.268, -12.036], [-10.018, 2.875, -11.929], [-6.008, 2.871, -11.932], [-8.012, 4.246, -11.9], [-18.04, 1.409, -10.096], [-14.044, 1.42, -10.071], [-1.988, 1.42, -10.069], [-10.043, 1.415, -9.976], [-5.987, 1.414, -9.977], [-16.041, 5.649, -10.051], [-20.04, 5.65, -10.05], [-12.051, 5.67, -10.015], [-3.981, 5.668, -10.015], [-8.015, 5.715, -9.949], [-18.042, 2.815, -8.056], [-14.047, 2.822, -8.04], [-1.988, 2.823, -8.04], [-10.037, 2.85, -7.999], [-5.998, 2.849, -7.999], [-20.04, 4.249, -8.029], [-16.044, 4.249, -8.03], [-12.047, 4.25, -8.016], [-3.989, 4.25, -8.015], [-8.017, 4.247, -7.995], [-12.029, 0.0, -6.015], [-14.034, 1.418, -6.015], [-8.019, 0.0, -6.015], [-10.024, 1.418, -6.015], [-4.01, 0.0, -6.015], [-6.015, 1.418, -6.015], [0.0, 0.0, -6.015], [-2.005, 1.418, -6.015], [-16.039, 0.0, -6.015], [-18.044, 1.418, -6.015], [-10.024, 2.835, -4.01], [-12.029, 4.253, -4.01], [-6.015, 2.835, -4.01], [-8.019, 4.253, -4.01], [-2.005, 2.835, -4.01], [-4.01, 4.253, -4.01], [-18.044, 2.835, -4.01], [0.0, 4.253, -4.01], [-14.034, 2.835, -4.01], [-16.039, 4.253, -4.01], [-8.019, 0.0, -2.005], [-10.024, 1.418, -2.005], [-4.01, 0.0, -2.005], [-6.015, 1.418, -2.005], [0.0, 0.0, -2.005], [-2.005, 1.418, -2.005], [-16.039, 0.0, -2.005], [-18.044, 1.418, -2.005], [-12.029, 0.0, -2.005], [-14.034, 1.418, -2.005], [-6.015, 2.835, 0.0], [-8.019, 4.253, 0.0], [-2.005, 2.835, 0.0], [-4.01, 4.253, 0.0], [-18.044, 2.835, 0.0], [0.0, 4.253, 0.0], [-14.034, 2.835, 0.0], [-16.039, 4.253, 0.0], [-10.024, 2.835, 0.0], [-12.029, 4.253, 0.0], [-4.01, 0.0, 2.005], [-6.015, 1.418, 2.005], [0.0, 0.0, 2.005], [-2.005, 1.418, 2.005], [-16.039, 0.0, 2.005], [-18.044, 1.418, 2.005], [-12.029, 0.0, 2.005], [-14.034, 1.418, 2.005], [-8.019, 0.0, 2.005], [-10.024, 1.418, 2.005], [-2.005, 2.835, 4.01], [-4.01, 4.253, 4.01], [-18.044, 2.835, 4.01], [0.0, 4.253, 4.01], [-14.034, 2.835, 4.01], [-16.039, 4.253, 4.01], [-10.024, 2.835, 4.01], [-12.029, 4.253, 4.01], [-6.015, 2.835, 4.01], [-8.019, 4.253, 4.01], [0.0, 0.0, 6.015], [-2.005, 1.418, 6.015], [-16.039, 0.0, 6.015], [-18.044, 1.418, 6.015], [-12.029, 0.0, 6.015], [-14.034, 1.418, 6.015], [-8.019, 0.0, 6.015], [-10.024, 1.418, 6.015], [-4.01, 0.0, 6.015], [-6.015, 1.418, 6.015], [-8.032, 4.249, 8.011], [-16.032, 4.252, 8.014], [-0.011, 4.227, 8.01], [-4.001, 4.227, 8.009], [-12.033, 4.297, 8.056], [-10.048, 2.856, 8.002], [-14.019, 2.856, 8.003], [-6.017, 2.838, 8.02], [-18.045, 2.838, 8.022], [-2.006, 2.787, 8.074], [-8.033, 5.704, 9.978], [-16.035, 5.703, 9.986], [-20.046, 5.634, 10.003], [-4.015, 5.634, 10.0], [-12.036, 5.733, 10.085], [-6.023, 1.389, 10.011], [-18.042, 1.392, 10.016], [-10.03, 1.473, 10.021], [-14.04, 1.475, 10.025], [-2.006, 1.354, 10.128], [-20.055, 4.064, 11.914], [-4.009, 4.055, 11.905], [-10.043, 3.043, 11.906], [-14.032, 3.043, 11.914], [-7.965, 4.409, 12.053], [-16.11, 4.409, 12.064], [-6.12, 2.743, 12.056], [-17.953, 2.743, 12.067], [-12.038, 4.469, 12.204], [-2.005, 2.586, 12.306], [-6.971, 0.708, 13.771], [-17.112, 0.709, 13.782], [-4.544, 2.157, 14.302], [-19.532, 2.16, 14.327], [-9.569, 1.902, 14.294], [-14.513, 1.907, 14.304], [-19.61, 5.066, 14.328], [-4.473, 5.065, 14.308], [-14.718, 4.81, 14.376], [-9.371, 4.806, 14.36], [-2.016, 0.914, 14.54], [-12.044, 0.352, 14.614], [-17.093, 3.345, 15.035], [-6.974, 3.359, 14.994], [-2.004, 3.675, 15.142], [-12.034, 3.223, 15.123], [-4.466, 3.535, 16.82], [-19.53, 3.542, 16.855], [-14.563, 3.394, 16.803], [-9.464, 3.389, 16.791], [-9.524, 0.554, 16.822], [-14.488, 0.558, 16.836], [-4.389, 0.724, 16.892], [-19.561, 0.732, 16.939], [-12.007, 1.889, 17.625], [-17.062, 2.037, 17.63], [-1.96, 2.122, 17.611], [-6.934, 2.023, 17.57], [-12.006, 4.75, 17.679], [-17.023, 4.908, 17.662], [-1.954, 4.976, 17.832], [-6.976, 4.898, 17.605], [-14.533, 2.058, 19.415], [-19.536, 2.127, 19.542], [-4.45, 2.109, 19.462], [-9.475, 2.047, 19.393], [-14.527, 4.886, 19.477], [-19.506, 4.954, 19.598], [-4.494, 4.931, 19.516], [-9.487, 4.876, 19.454], [-12.007, 0.607, 20.317], [-17.031, 0.688, 20.384], [-1.963, 0.706, 20.457], [-6.984, 0.661, 20.313], [-12.007, 3.439, 20.333], [-17.028, 3.523, 20.364], [-1.975, 3.529, 20.439], [-6.984, 3.498, 20.294], [-14.514, 3.484, 22.036], [-19.521, 3.54, 22.185], [-4.494, 3.508, 22.083], [-9.498, 3.468, 22.014], [-14.515, 0.642, 22.026], [-19.522, 0.723, 22.23], [-4.493, 0.667, 22.072], [-9.503, 0.628, 22.01], [-12.0, 2.032, 22.886], [-17.044, 2.104, 22.965], [-1.951, 2.112, 23.016], [-7.009, 2.069, 22.882], [-11.995, 4.872, 22.965], [-17.01, 4.945, 23.01], [-1.988, 4.953, 23.056], [-7.009, 4.904, 22.964], [-14.473, 2.046, 24.664], [-19.518, 2.167, 25.174], [-4.535, 2.037, 24.71], [-9.506, 1.999, 24.66], [-14.475, 4.878, 24.725], [-19.519, 4.959, 24.8], [-4.546, 4.863, 24.764], [-9.513, 4.802, 24.743]]}, "structure_relaxed_in_r2scan": {"lattice_angstrom": [[0.0, 5.671, 0.0], [-20.049, 0.0, 0.0], [8.515, 0.338, 44.716]], "species": ["Ag", "Ag", "Ag", "Ag", "Ag", "Ag", "Ag", "Ag", "Ag", "Ag", "Ag", "Ag", "Ag", "Ag", "Ag", "Ag", "Ag", "Ag", "Ag", "Sn", "Sn", "Sn", "Sn", "Ag", "As", "As", "As", "As", "Ga", "As", "Ga", "Ga", "Ga", "Ga", "Ga", "Ga", "Ga", "As", "As", "As", "As", "Ga", "Ga", "As", "As", "As", "As", "As", "As", "Ga", "Ga", "Ga", "Ga", "Ga", "Ga", "Ga", "Ga", "Ga", "Ga", "As", "As", "As", "As", "As", "Ga", "As", "Ga", "As", "Ga", "As", "Ga", "As", "Ga", "As", "Ga", "As", "Ga", "As", "Ga", "As", "Ga", "As", "Ga", "As", "Ga", "As", "Ga", "As", "Ga", "As", "Ga", "As", "Ga", "As", "Ga", "As", "Ga", "As", "Ga", "As", "Ga", "As", "Ga", "As", "Ga", "As", "Ga", "As", "Ga", "As", "Ga", "As", "Ga", "As", "Ga", "As", "Ga", "As", "Ga", "As", "Ga", "As", "Ga", "As", "Ga", "As", "Ga", "As", "Ga", "As", "Ga", "As", "Ga", "As", "As", "As", "As", "As", "As", "Ga", "Ga", "Ga", "Ga", "Ga", "Ga", "Ga", "Ga", "Ga", "Ga", "As", "As", "As", "As", "As", "As", "As", "Ga", "Ga", "As", "As", "Ga", "Ga", "As", "Ga", "Ag", "Ag", "Ag", "Ag", "Sn", "Sn", "Sn", "Sn", "Ag", "Ag", "Ag", "Ag", "Ag", "Ag", "Ag", "Ag", "Ag", "Ag", "Ag", "Ag", "Ag", "Ag", "Ag", "Ag", "Ag", "Ag", "Ag", "Ag", "Sn", "Sn", "Sn", "Sn", "Sn", "Sn", "Sn", "Sn", "Ag", "Ag", "Ag", "Ag", "Ag", "Ag", "Ag", "Ag", "Ag", "Ag", "Ag", "Ag", "Ag", "Ag", "Ag", "Ag", "Ag", "Ag", "Ag", "Ag", "Ag", "Ag", "Ag", "Ag", "Sn", "Sn", "Sn", "Sn", "Sn", "Sn", "Sn", "Sn", "Ag", "Ag", "Ag", "Ag"], "cartesian_positions_angstrom": [[-5.43, 3.21, -18.973], [-10.582, 3.22, -18.949], [-0.417, 3.115, -18.979], [-15.597, 3.128, -18.972], [-15.584, 5.951, -18.985], [-0.434, 5.936, -18.996], [-10.506, 6.008, -18.86], [-5.507, 5.998, -18.874], [-18.038, 5.714, -17.41], [-13.094, 5.904, -17.387], [-2.925, 5.884, -17.404], [-8.007, 5.57, -16.873], [-13.021, 3.105, -17.31], [-3.01, 3.087, -17.32], [-18.038, 2.93, -16.34], [-10.142, 1.879, -16.53], [-5.832, 1.862, -16.541], [-15.382, 1.735, -16.493], [-0.645, 1.727, -16.501], [-15.62, 4.518, -16.401], [-0.41, 4.513, -16.4], [-5.223, 4.591, -16.244], [-10.796, 4.601, -16.246], [-7.981, 3.362, -15.268], [-18.048, 1.378, -14.176], [-13.955, 1.461, -14.168], [-2.078, 1.458, -14.17], [-9.942, 1.532, -13.941], [-11.924, 5.721, -13.989], [-6.089, 1.529, -13.944], [-4.105, 5.719, -13.984], [-15.961, 5.7, -13.935], [-0.078, 5.684, -13.939], [-8.017, 5.714, -13.882], [-18.045, 2.757, -12.123], [-14.004, 2.797, -12.097], [-2.03, 2.792, -12.098], [-16.034, 4.184, -12.031], [-0.005, 4.184, -12.025], [-12.027, 4.268, -12.008], [-4.005, 4.266, -12.006], [-10.022, 2.886, -11.921], [-6.011, 2.885, -11.922], [-8.017, 4.268, -11.909], [-18.042, 1.393, -10.059], [-14.045, 1.415, -10.046], [-1.991, 1.414, -10.044], [-10.044, 1.42, -9.971], [-5.991, 1.419, -9.972], [-16.04, 5.643, -10.04], [-20.045, 5.643, -10.036], [-12.051, 5.676, -10.002], [-3.985, 5.675, -10.0], [-8.018, 5.726, -9.95], [-18.042, 2.815, -8.042], [-14.047, 2.824, -8.029], [-1.989, 2.824, -8.029], [-10.037, 2.852, -7.994], [-6.0, 2.851, -7.994], [-20.041, 4.244, -8.018], [-16.044, 4.245, -8.02], [-12.045, 4.249, -8.008], [-3.992, 4.248, -8.007], [-8.018, 4.248, -7.996], [-12.029, 0.0, -6.015], [-14.034, 1.418, -6.015], [-8.019, 0.0, -6.015], [-10.024, 1.418, -6.015], [-4.01, 0.0, -6.015], [-6.015, 1.418, -6.015], [0.0, 0.0, -6.015], [-2.005, 1.418, -6.015], [-16.039, 0.0, -6.015], [-18.044, 1.418, -6.015], [-10.024, 2.835, -4.01], [-12.029, 4.253, -4.01], [-6.015, 2.835, -4.01], [-8.019, 4.253, -4.01], [-2.005, 2.835, -4.01], [-4.01, 4.253, -4.01], [-18.044, 2.835, -4.01], [0.0, 4.253, -4.01], [-14.034, 2.835, -4.01], [-16.039, 4.253, -4.01], [-8.019, 0.0, -2.005], [-10.024, 1.418, -2.005], [-4.01, 0.0, -2.005], [-6.015, 1.418, -2.005], [0.0, 0.0, -2.005], [-2.005, 1.418, -2.005], [-16.039, 0.0, -2.005], [-18.044, 1.418, -2.005], [-12.029, 0.0, -2.005], [-14.034, 1.418, -2.005], [-6.015, 2.835, 0.0], [-8.019, 4.253, 0.0], [-2.005, 2.835, 0.0], [-4.01, 4.253, 0.0], [-18.044, 2.835, 0.0], [0.0, 4.253, 0.0], [-14.034, 2.835, 0.0], [-16.039, 4.253, 0.0], [-10.024, 2.835, 0.0], [-12.029, 4.253, 0.0], [-4.01, 0.0, 2.005], [-6.015, 1.418, 2.005], [0.0, 0.0, 2.005], [-2.005, 1.418, 2.005], [-16.039, 0.0, 2.005], [-18.044, 1.418, 2.005], [-12.029, 0.0, 2.005], [-14.034, 1.418, 2.005], [-8.019, 0.0, 2.005], [-10.024, 1.418, 2.005], [-2.005, 2.835, 4.01], [-4.01, 4.253, 4.01], [-18.044, 2.835, 4.01], [0.0, 4.253, 4.01], [-14.034, 2.835, 4.01], [-16.039, 4.253, 4.01], [-10.024, 2.835, 4.01], [-12.029, 4.253, 4.01], [-6.015, 2.835, 4.01], [-8.019, 4.253, 4.01], [0.0, 0.0, 6.015], [-2.005, 1.418, 6.015], [-16.039, 0.0, 6.015], [-18.044, 1.418, 6.015], [-12.029, 0.0, 6.015], [-14.034, 1.418, 6.015], [-8.019, 0.0, 6.015], [-10.024, 1.418, 6.015], [-4.01, 0.0, 6.015], [-6.015, 1.418, 6.015], [-8.024, 4.247, 7.995], [-16.028, 4.247, 7.997], [-0.009, 4.226, 7.992], [-3.993, 4.227, 7.991], [-12.027, 4.295, 8.036], [-10.04, 2.865, 7.985], [-14.013, 2.862, 7.989], [-6.008, 2.847, 8.007], [-18.043, 2.847, 8.007], [-2.002, 2.788, 8.067], [-8.022, 5.708, 9.952], [-16.022, 5.704, 9.958], [-20.038, 5.643, 9.974], [-4.008, 5.642, 9.974], [-12.023, 5.727, 10.06], [-6.007, 1.394, 9.98], [-18.038, 1.392, 9.98], [-10.014, 1.472, 9.986], [-14.032, 1.473, 9.997], [-1.998, 1.361, 10.116], [-20.027, 4.063, 11.873], [-4.014, 4.059, 11.868], [-10.017, 3.011, 11.89], [-14.023, 3.016, 11.902], [-7.939, 4.405, 12.008], [-16.101, 4.403, 12.018], [-6.118, 2.74, 12.037], [-17.925, 2.742, 12.032], [-12.018, 4.432, 12.131], [-1.994, 2.62, 12.299], [-6.967, 0.709, 13.629], [-17.066, 0.714, 13.619], [-4.601, 2.131, 14.351], [-19.429, 2.147, 14.347], [-9.642, 1.912, 14.29], [-14.398, 1.907, 14.311], [-19.629, 5.061, 14.286], [-4.382, 5.041, 14.288], [-14.772, 4.826, 14.396], [-9.282, 4.829, 14.368], [-1.989, 0.919, 14.501], [-12.022, 0.28, 14.397], [-16.997, 3.189, 15.138], [-7.027, 3.219, 15.091], [-1.979, 3.639, 15.103], [-12.021, 3.164, 15.246], [-4.477, 3.543, 16.84], [-19.53, 3.561, 16.835], [-14.537, 3.393, 16.819], [-9.486, 3.394, 16.783], [-9.54, 0.572, 16.815], [-14.48, 0.578, 16.848], [-4.426, 0.748, 16.935], [-19.568, 0.772, 16.945], [-12.0, 1.929, 17.782], [-17.041, 2.068, 17.781], [-1.977, 2.139, 17.603], [-6.96, 2.048, 17.718], [-12.026, 4.793, 17.72], [-17.048, 4.93, 17.543], [-1.976, 4.981, 17.793], [-6.971, 4.914, 17.53], [-14.547, 2.043, 19.529], [-19.534, 2.118, 19.6], [-4.437, 2.116, 19.543], [-9.476, 2.046, 19.456], [-14.569, 4.872, 19.482], [-19.503, 4.934, 19.542], [-4.496, 4.935, 19.572], [-9.475, 4.877, 19.441], [-12.014, 0.606, 20.431], [-17.048, 0.664, 20.468], [-1.959, 0.701, 20.496], [-6.974, 0.659, 20.408], [-12.002, 3.458, 20.404], [-17.033, 3.51, 20.444], [-1.967, 3.534, 20.486], [-6.99, 3.505, 20.371], [-14.55, 3.478, 22.084], [-19.531, 3.529, 22.168], [-4.47, 3.505, 22.124], [-9.499, 3.468, 22.029], [-14.581, 0.631, 22.099], [-19.525, 0.685, 22.169], [-4.437, 0.675, 22.132], [-9.492, 0.638, 22.054], [-12.004, 2.05, 22.992], [-17.081, 2.078, 23.109], [-1.876, 2.091, 23.148], [-7.007, 2.07, 22.998], [-12.037, 4.88, 23.031], [-17.133, 4.917, 23.094], [-1.914, 4.93, 23.118], [-6.983, 4.901, 23.028], [-14.462, 2.033, 24.774], [-19.541, 2.222, 25.827], [-4.558, 2.057, 24.796], [-9.51, 2.018, 24.766], [-14.546, 4.865, 24.74], [-19.54, 5.015, 24.853], [-4.48, 4.892, 24.764], [-9.513, 4.826, 24.72]]}}, {"contact_face": "(100)", "contact_strains_percent": [-3.8, -5.9], "area_angstrom2": 113.7, "formula": "Ag72As65Ga65Sn24", "electron_barrier_eV": 0.8, "hole_barrier_eV": 0.42, "interface_energy_J_per_m2": 0.84, "rough_electron_barriers_at_the_semiconductors_upper_and_lower_faces_from_the_field_in_its_middle_eV": [0.74, 0.86], "k_mesh": [6, 2, 1], "largest_force_eV_per_angstrom": 0.158, "relaxation_settled": false, "thickest_mixed_layer_angstrom": 0.0, "contact_atoms": 96, "contact_atoms_over_3.6_angstrom_from_the_semiconductors": 67, "structure_from_the_learned_potential": {"lattice_angstrom": [[0.0, 5.671, 0.0], [-20.049, 0.0, 0.0], [2.205, 2.46, 41.941]], "species": ["Ag", "Ag", "Sn", "Ag", "Ag", "Ag", "Ag", "Ag", "Ag", "Sn", "Ag", "Ag", "Ag", "Ag", "Sn", "Sn", "Ag", "Ag", "Ag", "Ag", "Ag", "Ag", "Ag", "Sn", "Sn", "Ag", "Sn", "Ag", "Sn", "Ag", "Ag", "Ag", "As", "As", "As", "As", "Ga", "Ga", "Ga", "Ga", "Ga", "As", "As", "As", "As", "As", "As", "Ga", "Ga", "Ga", "Ga", "Ga", "Ga", "Ga", "Ga", "Ga", "Ga", "As", "As", "As", "As", "As", "Ga", "As", "Ga", "As", "Ga", "As", "Ga", "As", "Ga", "As", "Ga", "As", "Ga", "As", "Ga", "As", "Ga", "As", "Ga", "As", "Ga", "As", "Ga", "As", "Ga", "As", "Ga", "As", "Ga", "As", "Ga", "As", "Ga", "As", "Ga", "As", "Ga", "As", "Ga", "As", "Ga", "As", "Ga", "As", "Ga", "As", "Ga", "As", "Ga", "As", "Ga", "As", "Ga", "As", "Ga", "As", "Ga", "As", "Ga", "As", "Ga", "As", "Ga", "As", "Ga", "As", "Ga", "As", "Ga", "As", "As", "As", "As", "As", "As", "Ga", "Ga", "Ga", "Ga", "Ga", "Ga", "Ga", "Ga", "Ga", "Ga", "As", "As", "As", "As", "As", "As", "As", "Ga", "Ga", "As", "Ga", "As", "As", "Ga", "Ga", "Sn", "Sn", "Sn", "Sn", "Ag", "Ag", "Ag", "Ag", "Ag", "Ag", "Ag", "Ag", "Ag", "Ag", "Ag", "Ag", "Ag", "Ag", "Ag", "Ag", "Ag", "Ag", "Ag", "Sn", "Ag", "Ag", "Sn", "Sn", "Ag", "Ag", "Sn", "Ag", "Ag", "Ag", "Ag", "Ag", "Ag", "Ag", "Ag", "Ag", "Ag", "Ag", "Ag", "Ag", "Sn", "Sn", "Sn", "Sn", "Ag", "Ag", "Ag", "Ag", "Ag", "Ag", "Ag", "Ag", "Ag", "Ag", "Ag", "Ag", "Sn", "Sn", "Sn", "Sn"], "cartesian_positions_angstrom": [[-10.68, 1.783, -17.142], [-0.707, 1.794, -17.005], [-15.724, 4.618, -17.236], [-5.678, 1.818, -17.135], [-13.201, 3.187, -17.121], [-18.252, 3.211, -17.086], [-8.157, 0.411, -17.125], [-3.201, 3.222, -17.155], [-13.165, 0.385, -17.078], [-0.721, 4.669, -17.206], [-8.183, 3.215, -17.1], [-3.184, 0.421, -17.071], [-15.71, 1.756, -17.022], [-18.198, 0.401, -16.978], [-10.686, 4.645, -17.141], [-5.7, 4.681, -17.154], [-1.578, 3.281, -14.71], [-14.041, 4.583, -14.73], [-16.573, 3.172, -14.71], [-11.511, 3.145, -14.725], [-6.458, 3.273, -14.703], [-19.143, 4.665, -14.657], [-8.928, 4.693, -14.661], [-9.028, 1.797, -14.488], [-19.008, 1.776, -14.416], [-4.01, 1.911, -14.535], [-14.026, 1.715, -14.426], [-11.542, 0.291, -14.315], [-3.999, 4.834, -14.279], [-16.529, 0.306, -14.305], [-6.518, 0.56, -13.853], [-1.497, 0.577, -13.869], [-16.078, 4.392, -12.152], [-11.975, 4.397, -12.15], [-0.125, 4.364, -12.107], [-7.886, 4.37, -12.103], [-18.113, 2.975, -12.009], [-6.038, 2.697, -12.023], [-1.984, 2.693, -12.029], [-9.944, 2.98, -12.022], [-14.022, 2.99, -11.999], [-4.009, 4.047, -11.76], [-18.069, 1.445, -10.068], [-14.027, 1.457, -10.068], [-9.991, 1.447, -10.077], [-1.993, 1.361, -9.987], [-6.022, 1.359, -9.985], [-16.053, 5.725, -10.064], [-12.003, 5.722, -10.063], [-20.046, 5.656, -10.011], [-8.017, 5.655, -10.006], [-4.008, 5.648, -9.936], [-18.028, 2.831, -8.026], [-14.032, 2.85, -8.028], [-10.037, 2.831, -8.029], [-1.992, 2.831, -8.014], [-6.025, 2.831, -8.014], [-16.037, 4.277, -8.055], [-12.027, 4.276, -8.053], [-20.03, 4.238, -8.015], [-8.035, 4.238, -8.013], [-4.009, 4.222, -7.971], [-12.029, 0.0, -6.015], [-14.034, 1.418, -6.015], [-8.019, 0.0, -6.015], [-10.024, 1.418, -6.015], [-4.01, 0.0, -6.015], [-6.015, 1.418, -6.015], [0.0, 0.0, -6.015], [-2.005, 1.418, -6.015], [-16.039, 0.0, -6.015], [-18.044, 1.418, -6.015], [-10.024, 2.835, -4.01], [-12.029, 4.253, -4.01], [-6.015, 2.835, -4.01], [-8.019, 4.253, -4.01], [-2.005, 2.835, -4.01], [-4.01, 4.253, -4.01], [-18.044, 2.835, -4.01], [0.0, 4.253, -4.01], [-14.034, 2.835, -4.01], [-16.039, 4.253, -4.01], [-8.019, 0.0, -2.005], [-10.024, 1.418, -2.005], [-4.01, 0.0, -2.005], [-6.015, 1.418, -2.005], [0.0, 0.0, -2.005], [-2.005, 1.418, -2.005], [-16.039, 0.0, -2.005], [-18.044, 1.418, -2.005], [-12.029, 0.0, -2.005], [-14.034, 1.418, -2.005], [-6.015, 2.835, 0.0], [-8.019, 4.253, 0.0], [-2.005, 2.835, 0.0], [-4.01, 4.253, 0.0], [-18.044, 2.835, 0.0], [0.0, 4.253, 0.0], [-14.034, 2.835, 0.0], [-16.039, 4.253, 0.0], [-10.024, 2.835, 0.0], [-12.029, 4.253, 0.0], [-4.01, 0.0, 2.005], [-6.015, 1.418, 2.005], [0.0, 0.0, 2.005], [-2.005, 1.418, 2.005], [-16.039, 0.0, 2.005], [-18.044, 1.418, 2.005], [-12.029, 0.0, 2.005], [-14.034, 1.418, 2.005], [-8.019, 0.0, 2.005], [-10.024, 1.418, 2.005], [-2.005, 2.835, 4.01], [-4.01, 4.253, 4.01], [-18.044, 2.835, 4.01], [0.0, 4.253, 4.01], [-14.034, 2.835, 4.01], [-16.039, 4.253, 4.01], [-10.024, 2.835, 4.01], [-12.029, 4.253, 4.01], [-6.015, 2.835, 4.01], [-8.019, 4.253, 4.01], [0.0, 0.0, 6.015], [-2.005, 1.418, 6.015], [-16.039, 0.0, 6.015], [-18.044, 1.418, 6.015], [-12.029, 0.0, 6.015], [-14.034, 1.418, 6.015], [-8.019, 0.0, 6.015], [-10.024, 1.418, 6.015], [-4.01, 0.0, 6.015], [-6.015, 1.418, 6.015], [-8.028, 4.252, 8.007], [-12.045, 4.256, 8.042], [-4.007, 4.256, 8.013], [-20.039, 4.256, 8.036], [-16.038, 4.252, 8.052], [-10.045, 2.849, 8.001], [-6.016, 2.854, 7.992], [-1.992, 2.85, 8.0], [-14.04, 2.818, 8.036], [-18.04, 2.822, 8.03], [-8.032, 5.714, 9.966], [-12.014, 5.647, 10.078], [-4.014, 5.71, 9.983], [-0.026, 5.661, 10.058], [-16.036, 5.664, 10.077], [-2.011, 1.419, 9.997], [-14.018, 1.4, 10.07], [-18.058, 1.399, 10.059], [-6.021, 1.427, 9.989], [-10.038, 1.413, 9.994], [-8.005, 4.388, 12.015], [-11.934, 4.306, 12.186], [-18.088, 2.906, 11.996], [-2.104, 2.881, 11.936], [-4.038, 4.396, 12.05], [-13.996, 2.895, 12.018], [-20.138, 4.322, 12.154], [-16.042, 4.3, 12.152], [-6.021, 2.998, 11.837], [-9.92, 2.856, 11.948], [-13.503, 1.439, 14.345], [-3.408, 1.453, 14.126], [-8.473, 1.445, 14.096], [-18.426, 1.451, 14.325], [-0.93, 2.84, 14.596], [-15.954, 5.684, 14.424], [-10.921, 2.836, 14.649], [-5.934, 2.761, 14.575], [-0.859, 5.693, 14.395], [-15.944, 2.871, 14.731], [-8.431, 4.338, 14.679], [-10.989, 5.688, 14.402], [-5.913, 5.658, 14.509], [-3.431, 4.35, 14.715], [-13.442, 4.3, 14.751], [-18.455, 4.323, 14.758], [-19.34, 2.781, 17.034], [-14.358, 5.7, 17.075], [-16.85, 1.378, 17.016], [-11.83, 1.421, 16.994], [-9.343, 5.732, 16.981], [-1.822, 1.366, 16.948], [-4.3, 2.806, 17.03], [-1.785, 4.225, 17.109], [-4.33, 5.681, 17.126], [-6.818, 1.409, 17.079], [-16.828, 4.24, 17.262], [-6.777, 4.25, 17.098], [-9.299, 2.852, 17.048], [-19.38, 5.655, 17.161], [-11.789, 4.27, 17.244], [-14.316, 2.831, 17.125], [-5.973, 5.664, 19.686], [-10.969, 5.664, 19.715], [-15.987, 5.657, 19.752], [-0.963, 5.658, 19.678], [-3.488, 4.248, 19.659], [-8.503, 4.253, 19.633], [-13.515, 4.239, 19.726], [-18.527, 4.239, 19.732], [-5.971, 2.84, 19.656], [-10.978, 2.833, 19.69], [-15.989, 2.82, 19.72], [-0.951, 2.822, 19.612], [-3.472, 1.42, 19.61], [-8.49, 1.415, 19.618], [-13.486, 1.399, 19.623], [-18.498, 1.408, 19.629], [-4.31, 2.829, 22.191], [-9.315, 2.83, 22.213], [-14.346, 2.82, 22.239], [-19.359, 2.822, 22.207], [-6.79, 1.417, 22.24], [-11.797, 1.408, 22.227], [-16.822, 1.4, 22.285], [-1.785, 1.406, 22.22], [-4.307, 5.68, 22.226], [-9.315, 5.672, 22.24], [-14.339, 5.657, 22.253], [-19.346, 5.667, 22.238], [-6.793, 4.255, 22.242], [-11.816, 4.239, 22.32], [-16.838, 4.23, 22.354], [-1.789, 4.239, 22.214]]}, "structure_relaxed_in_r2scan": {"lattice_angstrom": [[0.0, 5.671, 0.0], [-20.049, 0.0, 0.0], [2.163, 2.236, 42.842]], "species": ["Ag", "Ag", "Sn", "Ag", "Ag", "Ag", "Ag", "Ag", "Ag", "Sn", "Ag", "Ag", "Ag", "Ag", "Sn", "Sn", "Ag", "Ag", "Ag", "Ag", "Ag", "Ag", "Ag", "Sn", "Sn", "Ag", "Sn", "Ag", "Sn", "Ag", "Ag", "Ag", "As", "As", "As", "As", "Ga", "Ga", "Ga", "Ga", "Ga", "As", "As", "As", "As", "As", "As", "Ga", "Ga", "Ga", "Ga", "Ga", "Ga", "Ga", "Ga", "Ga", "Ga", "As", "As", "As", "As", "As", "Ga", "As", "Ga", "As", "Ga", "As", "Ga", "As", "Ga", "As", "Ga", "As", "Ga", "As", "Ga", "As", "Ga", "As", "Ga", "As", "Ga", "As", "Ga", "As", "Ga", "As", "Ga", "As", "Ga", "As", "Ga", "As", "Ga", "As", "Ga", "As", "Ga", "As", "Ga", "As", "Ga", "As", "Ga", "As", "Ga", "As", "Ga", "As", "Ga", "As", "Ga", "As", "Ga", "As", "Ga", "As", "Ga", "As", "Ga", "As", "Ga", "As", "Ga", "As", "Ga", "As", "Ga", "As", "Ga", "As", "As", "As", "As", "As", "As", "Ga", "Ga", "Ga", "Ga", "Ga", "Ga", "Ga", "Ga", "Ga", "Ga", "As", "As", "As", "As", "As", "As", "As", "Ga", "Ga", "As", "Ga", "As", "As", "Ga", "Ga", "Sn", "Sn", "Sn", "Sn", "Ag", "Ag", "Ag", "Ag", "Ag", "Ag", "Ag", "Ag", "Ag", "Ag", "Ag", "Ag", "Ag", "Ag", "Ag", "Ag", "Ag", "Ag", "Ag", "Sn", "Ag", "Ag", "Sn", "Sn", "Ag", "Ag", "Sn", "Ag", "Ag", "Ag", "Ag", "Ag", "Ag", "Ag", "Ag", "Ag", "Ag", "Ag", "Ag", "Ag", "Sn", "Sn", "Sn", "Sn", "Ag", "Ag", "Ag", "Ag", "Ag", "Ag", "Ag", "Ag", "Ag", "Ag", "Ag", "Ag", "Sn", "Sn", "Sn", "Sn"], "cartesian_positions_angstrom": [[-10.606, 2.132, -18.189], [-0.616, 1.892, -17.418], [-15.748, 5.016, -17.852], [-5.677, 1.936, -17.495], [-13.123, 3.595, -18.195], [-18.098, 3.316, -16.882], [-8.072, 0.461, -17.624], [-3.175, 3.31, -17.323], [-13.034, 0.735, -17.401], [-0.723, 4.752, -17.095], [-8.192, 3.245, -17.081], [-3.134, 0.512, -17.537], [-15.472, 2.115, -16.956], [-18.059, 0.52, -16.775], [-10.633, 4.923, -17.096], [-5.662, 4.814, -16.779], [-1.435, 3.094, -14.824], [-14.055, 4.49, -15.506], [-16.416, 3.17, -14.58], [-11.762, 2.758, -15.656], [-6.531, 2.999, -14.773], [-19.117, 4.711, -14.553], [-8.808, 4.847, -14.742], [-9.28, 1.904, -14.444], [-18.861, 1.816, -14.326], [-3.942, 1.863, -14.796], [-13.946, 1.636, -14.375], [-11.613, 0.014, -14.445], [-3.737, 4.804, -14.324], [-16.396, 0.26, -14.272], [-6.394, 0.454, -13.735], [-1.373, 0.598, -13.644], [-16.06, 4.364, -12.082], [-11.973, 4.379, -12.168], [-0.091, 4.388, -12.008], [-7.93, 4.372, -12.119], [-18.085, 2.961, -11.929], [-6.111, 2.669, -12.102], [-1.935, 2.757, -12.004], [-9.994, 2.94, -12.004], [-14.001, 2.954, -12.011], [-4.058, 4.014, -11.819], [-18.059, 1.439, -9.999], [-14.005, 1.458, -10.045], [-10.014, 1.446, -10.042], [-2.021, 1.365, -9.987], [-6.039, 1.372, -10.012], [-16.025, 5.734, -10.036], [-12.009, 5.673, -10.09], [-20.048, 5.685, -9.944], [-8.042, 5.662, -10.014], [-4.036, 5.634, -9.985], [-18.02, 2.855, -8.002], [-14.021, 2.846, -8.023], [-10.044, 2.839, -8.018], [-2.02, 2.838, -8.014], [-6.031, 2.829, -8.026], [-16.024, 4.277, -8.036], [-12.028, 4.28, -8.04], [-20.046, 4.229, -7.992], [-8.036, 4.239, -8.019], [-4.025, 4.237, -7.986], [-12.029, 0.0, -6.015], [-14.034, 1.418, -6.015], [-8.019, 0.0, -6.015], [-10.024, 1.418, -6.015], [-4.01, 0.0, -6.015], [-6.015, 1.418, -6.015], [0.0, 0.0, -6.015], [-2.005, 1.418, -6.015], [-16.039, 0.0, -6.015], [-18.044, 1.418, -6.015], [-10.024, 2.835, -4.01], [-12.029, 4.253, -4.01], [-6.015, 2.835, -4.01], [-8.019, 4.253, -4.01], [-2.005, 2.835, -4.01], [-4.01, 4.253, -4.01], [-18.044, 2.835, -4.01], [0.0, 4.253, -4.01], [-14.034, 2.835, -4.01], [-16.039, 4.253, -4.01], [-8.019, 0.0, -2.005], [-10.024, 1.418, -2.005], [-4.01, 0.0, -2.005], [-6.015, 1.418, -2.005], [0.0, 0.0, -2.005], [-2.005, 1.418, -2.005], [-16.039, 0.0, -2.005], [-18.044, 1.418, -2.005], [-12.029, 0.0, -2.005], [-14.034, 1.418, -2.005], [-6.015, 2.835, 0.0], [-8.019, 4.253, 0.0], [-2.005, 2.835, 0.0], [-4.01, 4.253, 0.0], [-18.044, 2.835, 0.0], [0.0, 4.253, 0.0], [-14.034, 2.835, 0.0], [-16.039, 4.253, 0.0], [-10.024, 2.835, 0.0], [-12.029, 4.253, 0.0], [-4.01, 0.0, 2.005], [-6.015, 1.418, 2.005], [0.0, 0.0, 2.005], [-2.005, 1.418, 2.005], [-16.039, 0.0, 2.005], [-18.044, 1.418, 2.005], [-12.029, 0.0, 2.005], [-14.034, 1.418, 2.005], [-8.019, 0.0, 2.005], [-10.024, 1.418, 2.005], [-2.005, 2.835, 4.01], [-4.01, 4.253, 4.01], [-18.044, 2.835, 4.01], [0.0, 4.253, 4.01], [-14.034, 2.835, 4.01], [-16.039, 4.253, 4.01], [-10.024, 2.835, 4.01], [-12.029, 4.253, 4.01], [-6.015, 2.835, 4.01], [-8.019, 4.253, 4.01], [0.0, 0.0, 6.015], [-2.005, 1.418, 6.015], [-16.039, 0.0, 6.015], [-18.044, 1.418, 6.015], [-12.029, 0.0, 6.015], [-14.034, 1.418, 6.015], [-8.019, 0.0, 6.015], [-10.024, 1.418, 6.015], [-4.01, 0.0, 6.015], [-6.015, 1.418, 6.015], [-8.017, 4.271, 7.996], [-12.048, 4.26, 8.026], [-4.011, 4.276, 7.998], [-20.027, 4.263, 8.013], [-16.037, 4.247, 8.037], [-10.045, 2.877, 7.983], [-6.012, 2.881, 7.983], [-1.984, 2.887, 7.97], [-14.04, 2.817, 8.029], [-18.035, 2.816, 8.033], [-8.004, 5.784, 9.914], [-11.997, 5.646, 10.064], [-4.016, 5.78, 9.928], [-0.042, 5.657, 10.037], [-16.041, 5.642, 10.077], [-2.002, 1.462, 9.938], [-14.017, 1.381, 10.028], [-18.062, 1.387, 10.038], [-6.007, 1.55, 10.035], [-10.034, 1.441, 9.954], [-8.066, 4.478, 11.982], [-11.935, 4.26, 12.13], [-18.069, 2.858, 12.006], [-2.131, 2.875, 11.927], [-3.952, 4.553, 12.041], [-13.982, 2.838, 12.0], [-20.13, 4.267, 12.08], [-16.03, 4.24, 12.113], [-5.99, 3.17, 11.915], [-9.905, 2.813, 11.976], [-13.607, 1.419, 14.304], [-3.514, 1.191, 13.75], [-8.406, 1.082, 13.829], [-18.516, 1.505, 14.31], [-1.004, 2.8, 14.639], [-16.05, 5.696, 14.307], [-10.86, 2.641, 14.67], [-5.839, 2.658, 14.503], [-0.874, 5.644, 14.17], [-16.057, 2.912, 14.833], [-8.397, 4.016, 14.73], [-10.995, 5.515, 14.309], [-5.914, 5.657, 15.15], [-3.408, 4.336, 15.085], [-13.488, 4.274, 14.888], [-18.568, 4.432, 15.234], [-19.472, 2.474, 17.143], [-14.53, 5.536, 17.186], [-17.04, 1.139, 16.846], [-11.986, 1.15, 16.755], [-9.429, 5.533, 16.774], [-1.934, 0.928, 16.594], [-4.342, 2.369, 17.088], [-1.855, 3.832, 17.391], [-4.385, 5.266, 17.752], [-6.876, 0.948, 17.776], [-16.935, 4.056, 17.589], [-6.784, 3.757, 16.995], [-9.409, 2.599, 17.286], [-19.572, 5.374, 17.881], [-11.846, 3.992, 17.44], [-14.448, 2.682, 17.155], [-5.835, 5.691, 20.394], [-10.782, 5.873, 19.356], [-15.857, 5.766, 20.813], [-0.786, 5.628, 20.523], [-3.256, 4.14, 20.155], [-8.32, 4.425, 19.332], [-13.395, 4.281, 20.231], [-18.317, 4.221, 20.392], [-5.774, 2.87, 19.738], [-10.804, 3.027, 20.048], [-15.863, 2.843, 19.862], [-0.728, 2.774, 19.838], [-3.295, 1.314, 19.919], [-8.356, 1.57, 20.217], [-13.488, 1.378, 19.501], [-18.337, 1.357, 19.857], [-4.38, 2.475, 22.528], [-9.464, 2.298, 22.809], [-14.433, 2.365, 22.285], [-19.392, 2.588, 22.551], [-6.946, 0.937, 23.202], [-11.924, 0.919, 21.902], [-16.74, 1.157, 23.566], [-1.836, 1.193, 22.972], [-4.397, 5.371, 22.892], [-9.422, 5.182, 22.036], [-14.281, 5.212, 23.143], [-19.297, 5.477, 22.969], [-6.822, 3.797, 22.407], [-11.872, 3.758, 22.802], [-16.824, 3.933, 22.898], [-1.853, 4.037, 22.802]]}}], "notes_on_the_results": {"notes": ["the relaxation of cell 3 stopped before it had settled, so those values aren't a fully relaxed interface's", "in cell 3 the thin contact has sheared, changed its structure or lost its order, as most atoms in its middle have left its crystal's sites, and the interface energy includes what that gained", "the calculated gap is 0.2 to 0.4 eV narrower than the measured one"]}, "run_times": ["structure search with the learned potential PET-MAD, 3 runs (196 to 236 atoms): 942 to 1,271 s each on 16 vCPUs (AMD EPYC, Intel Xeon).", "r²SCAN relaxation in our DFT code, 3 runs (196 to 236 atoms): 535 to 1,590 s each on 60 vCPUs (AMD EPYC, Intel Xeon).", "r²SCAN single point in our DFT code (196 atoms): 2,308 s on 60 vCPUs (Intel Xeon).", "r²SCAN single point in our DFT code, 2 runs (226 to 236 atoms): 318 to 336 s each on 60 vCPUs (AMD EPYC)."]}